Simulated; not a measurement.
{"material": "amorphous SiO₂/largely crystalline HfO₂ with an oxide layer of 50% Dy and 50% La", "family": "dipole layers between amorphous silica and largely crystalline hafnia", "design": {"dopant": "La", "codopant": "Dy", "share": 50}, "added_cations_1e14_per_cm2": {"Dy": 3.63, "La": 3.63}, "method": "Learned potentials made this structure. NEP89 quenched the two films, and PET-MAD relaxed them, and then, with every mass set to 25 u, melted the middle of the stack at 5000 K, held it at 3200 K for 4.5 ps, cooled it to 1400 K in 9 ps and then to 100 K, and relaxed it. r²SCAN in our DFT code at 500 eV (PAW, Γ point, dipole correction) then relaxed it for up to 12 steps, towards 0.12 eV/Å. Atoms tagged 0 stayed where the potentials put them, and those tagged 2 moved as one body. The undoped stacks' and crystalline oxides' values were calculated beforehand in our DFT code, with the same PAW files. A threshold shift is the vacuum step of a blank, which is the same stack with a layer of HfO₂, less this stack's. The learned potential is poor for open 4f shells, so it melted Y in place of Dy, and only the DFT relaxation tells the two apart. There Dy is trivalent, with its 4f electrons held in the core, so their levels are left out of the gap.", "check_against_measurements": "This method missed its check: for six elements, differences between mean shifts were 0.32 V off, where 0.25 was allowed and predicting no change gives 0.44. That supports a large change's direction, and not its size. The other quantities are unchecked. Measured with Dy alone, in other stacks: about −0.25 V from a 1 nm cap, of which an unknown share reached the interface (Van Elshocht et al., Journal of Vacuum Science and Technology B 27, 209, 2009).", "limits": "There is no silicon channel, gate metal or fixed charge, and the layer was put at the interface by hand. The potentials have no explicit long-range electrostatics. PET-MAD's energies favour large dipoles more than r²SCAN's do, so it probably exaggerates differences between layers. The slab's free faces can set its gap. The melt's height is fixed by an assumed volume for each oxide, which the added thickness mostly repeats.", "note": "This is one small glass. Its step scatters from glass to glass by 0.6 to 1.2 V, depending on the layer, so only the mean of many is a prediction. A state's shares are as our DFT code divides it among the atoms, and another division would give other shares.", "caution": "Some of these results are doubtful; see the notes after them.", "zero_of_the_shifts": "The blank only adds HfO₂ to HfO₂, which should shift nothing, yet its vacuum step lies 0.26 ± 0.05 V from that of the stack with no layer, for an unknown cause. So the zero of these shifts is unsure by about that much, and those from the blank were mostly more negative than the measured ones.", "threshold_shift_of_all_cells_V": {"mean": -0.479, "standard_error": 0.073, "cells": 128, "mean_from_the_stack_with_no_layer": -0.215}, "r2SCAN": {"vacuum_step_hafnia_less_silica_eV": -0.867, "slab_gap_eV": 4.227, "highest_filled_state_shares": {"O": 0.94, "Si": 0.02, "Hf": 0.0, "La": 0.01, "Dy": 0.02}, "lowest_empty_state_shares": {"O": 0.57, "Si": 0.02, "Hf": 0.08, "La": 0.22, "Dy": 0.11}, "threshold_shift_V": -1.519, "largest_force_left_eV_per_angstrom": 0.785, "dopants": {"Dy": {"effective_coordination_number": 5.17, "oxygen_bond_angstrom": 2.246, "share_of_its_oxygens_on_Si": 0.53, "share_of_its_oxygens_on_Hf": 0.53}, "La": {"effective_coordination_number": 5.35, "oxygen_bond_angstrom": 2.443, "share_of_its_oxygens_on_Si": 0.35, "share_of_its_oxygens_on_Hf": 0.6}}, "Si_O_Si_bridges": 42, "oxygens_on_one_Si": 12, "O_O_bonds": 0}, "structure_from_the_learned_potentials": {"cell_angstrom": [10.5, 10.5, 30.0], "elements": "O Si Si Si O O O Si O O O Si Si O Si O Si Si Si O Si O O Si O O O Si Si O O O O O Si O O Si O O Si O O O O Si O O Si O O O O Si O Si O O O Si Si O O Si O O O O O O O O Hf O O Hf O O O O Hf O O Hf Hf O Hf O O O Hf O Hf O O O O O Hf O Hf O O O Hf O O Hf O O Hf Hf O O Hf O O O O Hf Hf O O O O Hf O Hf O O Hf O O O Hf O O O Hf O Hf O O Hf La O La Dy Dy O O O O O La La O Dy O O O Dy O O", "tags": "11100011111001000110111001011001110001011000001100101011000001110010000121212211121221122211111221212111221211112122221122111122221211222222112111111111111111111111", "positions_angstrom": [[1.585, 3.745, 11.334], [3.134, 3.949, 11.502], [6.712, 6.987, 9.385], [1.159, 3.825, 6.239], [6.919, 7.622, 6.255], [6.469, 1.469, 6.476], [9.826, 4.433, 10.23], [8.194, 4.356, 10.506], [8.151, 5.316, 17.022], [7.323, 0.49, 11.264], [3.482, 7.879, 10.501], [8.874, 3.632, 6.564], [10.361, 4.846, 8.74], [6.081, 0.978, 13.693], [3.841, 4.795, 6.043], [1.033, 4.197, 7.826], [7.846, 0.888, 7.153], [8.211, 1.202, 10.163], [3.311, 9.561, 10.449], [4.77, 3.497, 5.644], [7.734, 5.125, 13.583], [9.857, 0.901, 10.373], [4.855, 7.519, 12.925], [8.081, 8.376, 7.138], [1.217, 0.791, 8.476], [8.027, 4.376, 12.116], [1.856, 8.238, 7.656], [7.338, 0.401, 12.913], [0.539, 10.452, 9.667], [8.982, 2.022, 6.858], [10.392, 9.069, 9.108], [7.482, 6.704, 13.108], [6.322, 7.611, 10.831], [9.074, 4.713, 14.404], [2.26, 1.358, 7.373], [3.602, 4.779, 7.642], [3.718, 9.927, 8.866], [1.729, 8.021, 14.168], [2.317, 4.683, 5.45], [7.921, 2.802, 10.161], [2.854, 2.527, 14.042], [7.567, 8.204, 8.698], [1.594, 2.268, 6.224], [10.159, 4.002, 5.613], [4.715, 6.122, 5.721], [6.066, 3.047, 6.527], [3.603, 5.494, 12.061], [2.2, 9.55, 14.364], [0.318, 7.854, 8.132], [0.245, 6.421, 8.906], [1.737, 10.042, 10.665], [8.157, 9.908, 6.597], [2.732, 7.03, 15.068], [4.162, 3.597, 8.584], [8.749, 1.059, 13.335], [6.485, 7.78, 12.435], [7.372, 3.883, 6.002], [3.384, 2.216, 8.185], [7.768, 0.681, 8.739], [3.17, 9.232, 7.49], [5.41, 7.195, 6.731], [4.055, 3.857, 10.156], [7.414, 5.564, 9.792], [3.497, 7.129, 11.926], [5.585, 6.609, 8.246], [2.811, 0.039, 6.596], [4.127, 10.122, 11.684], [9.612, 7.793, 7.011], [8.996, 4.578, 7.887], [4.389, 8.449, 6.799], [5.712, 3.369, 8.099], [6.892, 9.219, 13.033], [4.312, 0.044, 24.121], [10.078, 0.034, 18.824], [5.785, 0.045, 22.736], [0.72, 8.823, 19.162], [3.02, 8.801, 24.493], [8.305, 7.043, 22.542], [2.129, 6.938, 18.886], [7.178, 8.822, 20.93], [0.734, 1.748, 19.171], [8.308, 3.544, 22.543], [10.044, 7.077, 18.787], [4.313, 3.544, 24.124], [6.897, 5.297, 23.027], [4.502, 8.81, 20.766], [0.665, 5.307, 19.234], [5.78, 7.045, 22.734], [0.214, 1.794, 24.544], [0.213, 8.796, 24.546], [3.359, 0.054, 20.443], [1.954, 5.376, 20.921], [8.516, 3.536, 20.383], [4.501, 1.835, 20.76], [1.972, 3.637, 19.117], [3.059, 0.045, 22.535], [5.46, 8.793, 24.549], [1.943, 8.798, 20.822], [9.565, 3.544, 24.124], [3.512, 1.338, 14.926], [1.646, 5.299, 23.022], [9.692, 1.791, 20.628], [9.975, 3.496, 18.831], [0.201, 7.707, 14.461], [1.65, 1.796, 23.021], [0.529, 7.048, 22.731], [7.285, 7.404, 18.81], [6.9, 1.794, 23.029], [1.282, 1.98, 17.138], [4.475, 5.304, 20.328], [5.955, 8.92, 19.308], [8.532, 7.045, 20.376], [5.785, 3.545, 22.737], [9.695, 5.296, 20.603], [1.649, 8.797, 23.019], [0.534, 0.046, 22.73], [0.211, 5.296, 24.546], [5.458, 5.296, 24.55], [1.297, 8.56, 17.106], [3.445, 3.586, 20.467], [9.562, 7.045, 24.123], [8.311, 0.038, 22.543], [7.224, 5.267, 20.734], [2.093, 0.013, 18.842], [2.998, 3.903, 14.907], [8.64, 0.046, 20.411], [3.057, 3.547, 22.54], [9.567, 0.042, 24.123], [8.271, 5.297, 24.497], [8.274, 1.797, 24.498], [3.197, 7.508, 17.061], [3.017, 5.301, 24.493], [4.622, 7.465, 18.631], [9.692, 8.777, 20.607], [6.898, 8.795, 23.027], [3.053, 7.054, 22.537], [0.532, 3.547, 22.731], [3.021, 1.798, 24.492], [4.31, 7.047, 24.122], [5.461, 1.794, 24.549], [3.424, 7.028, 20.453], [1.288, 2.22, 13.864], [8.271, 8.794, 24.5], [5.911, 1.751, 19.277], [6.067, 5.348, 18.39], [3.681, 2.928, 12.664], [10.214, 2.763, 12.488], [4.367, 5.49, 14.518], [2.237, 0.041, 16.395], [0.751, 5.102, 17.088], [7.243, 0.086, 18.933], [1.949, 1.72, 20.844], [6.363, 4.739, 14.315], [3.996, 9.162, 16.399], [9.088, 3.483, 16.648], [9.846, 6.874, 16.315], [7.159, 1.839, 20.907], [4.453, 10.12, 13.822], [2.15, 7.582, 12.644], [4.537, 3.19, 18.535], [4.758, 0.089, 18.903], [2.696, 3.757, 17.062], [4.168, 5.624, 16.727], [7.336, 3.17, 18.663]]}, "structure_after_r2SCAN": {"cell_angstrom": [10.5, 10.5, 30.0], "elements": "O Si Si Si O O O Si O O O Si Si O Si O Si Si Si O Si O O Si O O O Si Si O O O O O Si O O Si O O Si O O O O Si O O Si O O O O Si O Si O O O Si Si O O Si O O O O O O O O Hf O O Hf O O O O Hf O O Hf Hf O Hf O O O Hf O Hf O O O O O Hf O Hf O O O Hf O O Hf O O Hf Hf O O Hf O O O O Hf Hf O O O O Hf O Hf O O Hf O O O Hf O O O Hf O Hf O O Hf La O La Dy Dy O O O O O La La O Dy O O O Dy O O", "tags": "11100011111001000110111001011001110001011000001100101011000001110010000121212211121221122211111221212111221211112122221122111122221211222222112111111111111111111111", "positions_angstrom": [[1.647, 3.986, 11.376], [3.206, 4.145, 11.517], [6.733, 6.97, 9.362], [1.159, 3.825, 6.239], [6.919, 7.622, 6.255], [6.469, 1.469, 6.476], [9.85, 4.423, 10.228], [8.213, 4.34, 10.461], [9.126, 5.845, 16.928], [7.349, 0.635, 11.29], [3.532, 7.985, 10.568], [8.874, 3.632, 6.564], [10.361, 4.846, 8.74], [6.428, 0.851, 13.841], [3.841, 4.795, 6.043], [1.033, 4.197, 7.826], [7.846, 0.888, 7.153], [8.236, 1.251, 10.135], [3.334, 9.646, 10.463], [4.77, 3.497, 5.644], [7.926, 5.069, 13.529], [9.866, 0.922, 10.328], [5.079, 7.681, 12.93], [8.081, 8.376, 7.138], [1.217, 0.791, 8.476], [8.02, 4.288, 12.061], [1.856, 8.238, 7.656], [7.619, 0.366, 12.898], [0.537, 10.457, 9.665], [8.982, 2.022, 6.858], [10.392, 9.069, 9.108], [7.607, 6.637, 13.032], [6.372, 7.6, 10.807], [9.356, 4.627, 14.154], [2.26, 1.358, 7.373], [3.602, 4.779, 7.642], [3.718, 9.927, 8.866], [2.053, 8.212, 14.412], [2.317, 4.683, 5.45], [7.929, 2.833, 10.009], [3.017, 2.924, 14.169], [7.567, 8.204, 8.698], [1.594, 2.268, 6.224], [10.159, 4.002, 5.613], [4.715, 6.122, 5.721], [6.066, 3.047, 6.527], [3.77, 5.654, 12.08], [2.337, 9.801, 14.539], [0.318, 7.854, 8.132], [0.245, 6.421, 8.906], [1.744, 10.072, 10.667], [8.157, 9.908, 6.597], [3.263, 7.385, 15.208], [4.162, 3.597, 8.584], [9.062, 1.001, 13.199], [6.704, 7.805, 12.373], [7.372, 3.883, 6.002], [3.384, 2.216, 8.185], [7.768, 0.681, 8.739], [3.17, 9.232, 7.49], [5.41, 7.195, 6.731], [4.071, 3.926, 10.148], [7.447, 5.564, 9.767], [3.658, 7.288, 12.003], [5.585, 6.609, 8.246], [2.811, 0.039, 6.596], [4.148, 10.267, 11.677], [9.612, 7.793, 7.011], [8.996, 4.578, 7.887], [4.389, 8.449, 6.799], [5.712, 3.369, 8.099], [7.354, 9.169, 12.884], [5.299, 0.538, 24.175], [10.965, 0.5, 18.887], [6.772, 0.54, 22.79], [1.626, 9.304, 19.33], [4.007, 9.296, 24.548], [9.292, 7.538, 22.596], [3.033, 7.437, 18.981], [8.105, 9.28, 20.947], [1.603, 2.264, 19.266], [9.295, 4.039, 22.597], [10.953, 7.538, 18.994], [5.3, 4.039, 24.178], [7.884, 5.792, 23.082], [5.454, 9.283, 20.779], [1.6, 5.767, 19.311], [6.767, 7.54, 22.788], [1.2, 2.289, 24.598], [1.2, 9.29, 24.601], [4.291, 0.546, 20.474], [2.943, 5.854, 20.975], [9.44, 4.045, 20.412], [5.459, 2.328, 20.796], [2.892, 4.085, 19.211], [4.046, 0.54, 22.59], [6.447, 9.288, 24.603], [2.922, 9.283, 20.901], [10.552, 4.039, 24.178], [3.7, 1.635, 14.864], [2.633, 5.794, 23.076], [10.617, 2.284, 20.687], [10.876, 3.993, 18.863], [0.599, 7.693, 14.83], [2.637, 2.291, 23.075], [1.516, 7.542, 22.785], [8.286, 7.939, 18.741], [7.887, 2.289, 23.083], [2.068, 2.516, 17.211], [5.434, 5.788, 20.282], [6.86, 9.401, 19.312], [9.444, 7.511, 20.467], [6.772, 4.04, 22.791], [10.646, 5.752, 20.703], [2.636, 9.292, 23.074], [1.521, 0.541, 22.785], [1.198, 5.791, 24.601], [6.445, 5.79, 24.604], [1.965, 8.972, 17.268], [4.396, 4.077, 20.533], [10.549, 7.54, 24.178], [9.298, 0.533, 22.598], [8.169, 5.826, 20.778], [2.965, 0.491, 18.905], [3.461, 4.257, 15.008], [9.551, 0.536, 20.465], [4.044, 4.042, 22.594], [10.554, 0.537, 24.177], [9.258, 5.792, 24.552], [9.26, 2.292, 24.553], [3.907, 7.916, 17.098], [4.004, 5.795, 24.547], [5.516, 7.994, 18.548], [10.624, 9.291, 20.732], [7.885, 9.29, 23.081], [4.04, 7.549, 22.592], [1.519, 4.042, 22.786], [4.008, 2.292, 24.547], [5.296, 7.541, 24.176], [6.448, 2.289, 24.604], [4.381, 7.507, 20.494], [1.391, 2.856, 14.214], [9.258, 9.289, 24.554], [6.86, 2.236, 19.331], [7.001, 5.783, 18.312], [3.714, 3.122, 12.689], [10.344, 2.912, 12.572], [4.818, 5.82, 14.498], [2.719, 0.407, 16.516], [1.786, 5.622, 17.226], [8.153, 0.565, 18.964], [2.901, 2.205, 20.897], [6.643, 4.719, 14.405], [4.487, 9.61, 16.288], [10.622, 4.202, 16.337], [10.072, 7.838, 16.813], [8.109, 2.288, 20.955], [4.544, 10.384, 13.822], [2.401, 7.773, 12.856], [5.436, 3.65, 18.549], [5.664, 0.573, 18.925], [3.73, 4.12, 17.21], [4.932, 6.048, 16.708], [8.156, 3.755, 18.831]]}, "notes_on_the_results": {"known_limit": "Where our DFT code holds a lanthanide's 4f shell in the core, it uses pslibrary's PAW files with an added f projector. That projector was set by agreement with VASP, so a repeat in VASP isn't wholly independent. "}, "run_times": ["melt and quench of 2 cells with the learned potential PET-MAD, 64 runs (164 atoms): 2,774 to 5,912 s each on 4 vCPUs (AMD EPYC, Intel Xeon).", "r²SCAN relaxation in our DFT code, 128 runs (164 atoms): 111 to 2,070 s each on 16 vCPUs (AMD EPYC, Intel Xeon).", "HSE06 single point in our DFT code, 4 runs (164 atoms): 469 to 1,177 s each on 16 vCPUs (AMD EPYC, Intel Xeon)."]}